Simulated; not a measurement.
{"material": "amorphous Si oxynitride with 87% N", "nominal_atomic_percent": {"N": 50.66, "O": 7.57, "Si": 41.78}, "how_its_cells_were_made": "The learned potential PET-MAD-S 1.6 cooled 6 melts of about 101 atoms (starting temperature 3700 to 4200 K) at 82 to 92 K/ps, with its pressure corrected to DFT's, to 45% of their starting temperature, and then to 300 K in a few ps. VASP, in r²SCAN+rVV10 without spin, then relaxed each glass's atoms and volume at 0 K. Springs kept the hot anions from pairing. So fast a quench leaves more disorder than a real glass has, and the composition may really crystallise or unmix.", "cell": "Number 3 of 6. One cell's values scatter about the glass's.", "atoms_in_the_cell": {"N": 52, "O": 8, "Si": 43}, "structure": {"method": "A learned potential's quench, last relaxed in r²SCAN+rVV10 by our DFT code.", "cubic_cell_side_angstrom": 10.387, "positions_angstrom": {"N": [[0.07, 10.14, 2.01], [7.97, 4.64, 5.57], [9.49, 7.46, 8.3], [3.73, 7.79, 2.85], [3.07, 0.41, 8.58], [0.05, 6.18, 5.75], [4.26, 8.58, 7.97], [0.67, 0.61, 4.65], [6.24, 0.93, 3.84], [6.35, 8.32, 2.98], [3.27, 1.86, 4.15], [7.07, 2.3, 7.21], [1.97, 5.75, 3.8], [2.58, 7.13, 6.22], [5.47, 8.45, 0.28], [0.93, 7.65, 1.68], [0.05, 5.97, 0.13], [2.07, 4.36, 6.35], [8.12, 7.01, 1.07], [5.76, 6.39, 4.98], [0.43, 9.85, 9.69], [5.5, 5.68, 2.24], [10.03, 2.46, 0.04], [0.87, 3.29, 4.21], [4.86, 0.98, 0.45], [8.6, 1.98, 4.85], [2.15, 1.87, 6.31], [4.05, 2.96, 8.02], [4.47, 4.01, 0.12], [5.26, 3.29, 5.34], [5.99, 5.97, 9.96], [7.4, 1.79, 9.99], [1.79, 7.41, 8.91], [1.16, 8.48, 4.15], [9.69, 5.61, 3.09], [6.49, 7.41, 7.71], [8.34, 7.32, 5.51], [4.04, 5.83, 8.28], [4.99, 2.96, 2.42], [2.06, 4.53, 9.63], [7.56, 9.85, 1.02], [2.76, 9.47, 0.75], [8.6, 9.78, 3.62], [0.44, 8.84, 6.8], [8.42, 1.76, 2.12], [2.6, 2.0, 0.54], [7.54, 4.14, 1.07], [6.52, 10.17, 8.81], [1.21, 2.39, 8.64], [3.0, 9.75, 5.81], [3.32, 6.6, 0.57], [9.97, 2.87, 6.55]], "O": [[0.03, 4.93, 8.05], [6.08, 4.77, 7.23], [9.15, 0.83, 8.2], [4.9, 0.88, 6.7], [6.39, 9.11, 5.5], [1.18, 4.05, 1.65], [8.23, 5.22, 9.19], [7.09, 3.59, 3.52]], "Si": [[6.44, 0.43, 0.07], [1.04, 9.28, 0.9], [3.28, 0.51, 10.31], [6.71, 7.58, 5.98], [1.79, 6.18, 10.17], [4.22, 2.54, 0.96], [2.01, 7.37, 3.1], [2.69, 1.9, 7.91], [1.31, 3.19, 0.18], [2.36, 3.12, 5.16], [3.63, 4.31, 8.99], [0.0, 9.73, 3.72], [9.65, 5.93, 9.01], [5.78, 8.63, 8.8], [5.77, 5.96, 8.28], [7.5, 5.6, 0.2], [9.04, 5.82, 4.81], [2.35, 0.73, 5.08], [7.56, 1.16, 8.4], [6.92, 8.29, 1.34], [10.27, 2.1, 5.01], [5.25, 7.01, 3.38], [0.48, 8.52, 8.51], [6.22, 4.78, 5.57], [3.17, 7.22, 7.84], [4.7, 5.6, 0.67], [9.8, 6.62, 1.6], [9.69, 7.5, 6.58], [10.36, 1.19, 9.24], [3.91, 10.07, 7.25], [6.27, 4.11, 2.24], [7.59, 2.01, 3.55], [4.93, 2.15, 3.95], [3.86, 8.18, 1.09], [1.7, 5.83, 5.56], [0.76, 3.67, 7.42], [6.87, 9.66, 4.02], [8.4, 2.66, 0.66], [1.78, 8.58, 5.75], [5.34, 2.47, 6.91], [8.78, 0.1, 2.02], [0.8, 4.59, 3.12], [8.32, 3.04, 6.19]]}}, "density": {"method": "The volume that VASP's r²SCAN+rVV10 gave after the learned potential's quench.", "known_error": "It was 4% from the measured density (root mean square) in 45 oxide glasses and dense films.", "g_per_cm3": 3.06}, "thermal_conductivity": {"method": "Calculated by the harmonic theory of Allen and Feldman, in r²SCAN+rVV10 without spin, by our plane-wave PAW DFT code. That relaxed the cell's atoms again at its volume, to 0.003 eV/Å, and found its force constants by perturbation theory, at 500 eV and Γ. They were interpolated to 4×4×4 wavevectors, with the long-ranged forces of the Born charges. A mode's diffusivity sums its couplings to the others by the heat flux, and we gave that sum's delta function a Gaussian's standard deviation of 1.8 meV, which is four spacings of the lower half of the modes. The modes have Bose–Einstein statistics, and the structure is frozen at every temperature. Anharmonicity, the long free paths of sound waves, any electrons' heat and a film's interfaces are left out.", "known_error": "It usually reads low, and it failed its check on films. For about 55 bulk oxide glasses at room temperature, it gave a median 0.8 of the measured value, and 0.65 to 1.1 for eight in ten. About a quarter of those were measured as diffusivities, which we multiplied by our own heat capacities. For 19 oxide and nitride films the median was 0.8 too, but that range was 0.5 to 1.6, and it predicted the changes between one laboratory's films no better than assuming none. In–Zn and In–Ga–Zn oxides read 0.45 to 0.75, and no oxide of Hf or Zr could be checked. Other temperatures are nearly unchecked, and the cold values can be much lower still, as Si₃N₄'s was at 100 K.", "cautions": ["Some of these results are doubtful; see the notes after them."], "at_300_k_w_per_m_k": 1.48, "along_x_y_and_z_at_300_k_w_per_m_k": [1.46, 1.54, 1.45], "by_temperature_w_per_m_k": {"100 K": 0.504, "150 K": 0.847, "200 K": 1.12, "250 K": 1.33, "300 K": 1.48, "400 K": 1.69, "500 K": 1.82, "600 K": 1.9}, "notes_on_the_results": {"cautions": ["In this cell, halving or doubling the Gaussian changes the value at 100 K by 21%."]}}, "dielectric_response": {"method": "Perturbation theory in r²SCAN+rVV10 by our DFT code, on a shifted 2×2×2 mesh, with the ions' part from the harmonic modes at Γ. One soft mode can dominate that part in a cell.", "known_error": "These weren't themselves checked against measurements. In 356 oxide cells both constants were a median 2% above those of a method in VASP, whose static constant erred by about 25% against measured oxides. That one was 1.6 to 1.8 times too high for five of nine films with much La or Zr, and only 0.4 to 0.6 of the four highest measured constants, those of Nb₂O₅, SrTa₂O₆, LaLuO₃ and a bismuth borate.", "electronic_dielectric_constant": 3.96, "static_dielectric_constant": 8.09, "mean_born_charges_e": {"N": -2.42, "O": -2.06, "Si": 3.31}}, "run_times": ["r²SCAN+rVV10 relaxation, perturbation theory with a field and Allen–Feldman sums in our DFT code (103 atoms): 358 s on 16 vCPUs (AMD EPYC)."]}